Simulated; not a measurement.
{"formula": "Hf2MnZn6", "space_group": "P-3m1", "property": "Bader charges", "method": {"name": "r²SCAN, with Bader's analysis of the density", "program": "our DFT code", "known_error": "In our tests on over 100 crystals, our DFT code's and VASP's mean charges of an element differed by 0.01 e in the median, and by about 0.3 e at most, in perchlorates, where our DFT code's match a calculation with all the electrons."}, "notes": ["A Bader charge is not an oxidation state: in a salt it's usually smaller, and in an alloy it also counts how the atoms share the space.", "Our own script averages the atoms' charges, and gives any maximum of the density on a bond between two like atoms of a non-metal or metalloid to those atoms.", "Electrons between the atoms, as in an electride, count as an atom's unless the density has a maximum there.", "The values leave out spin–orbit coupling.", "The remaining notes are on the crystal's structure and ground state.", "A non-collinear magnetic order, of which none was calculated, may be lower.", "r²SCAN can give a metal moments that are too large, or that the real one lacks, and can choose the wrong order."], "caution": "The crystal's structure or ground state is in some doubt; see the notes after the results.", "structure": {"cell": {"a": 5.41, "c": 5.572}, "sites": [["Hf", "2d", "1/3", "2/3", 0.1297], ["Mn", "1a", 0, 0, 0], ["Zn", "6i", 0.1782, 0.8218, 0.6692]], "relaxed_in": "r²SCAN", "starting_structure": "a calculated one from the Alexandria database"}, "values": {"mean_charges_e": {"Hf": 1.42, "Mn": 0.16, "Zn": -0.5}, "mean_basin_volumes_Å3": {"Hf": 16.0, "Mn": 13.8, "Zn": 15.9}}, "ground_state": {"method": "r²SCAN", "program": "our DFT code", "energy_above_hull_meV_per_atom": 47, "magnetic_order": "antiferromagnetic"}, "notes_on_the_results": {"notes": ["The remaining notes are on the crystal's structure and ground state.", "In its magnetic order, a distortion strains the crystal by up to 0.5% and shifts atoms by up to 0.01 Å, which is averaged out in the structure that is given."]}, "run_times": {"this_property": ["Our DFT code, r²SCAN single point with Bader charges (18 atoms, 360 k-points, spin-polarised): 76 s on 16 vCPUs (AMD EPYC)."]}}